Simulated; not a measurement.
{"formula": "TiTaFeRu", "space_group": "F-43m", "property": "orbital make-up of the electronic states", "method": {"name": "r²SCAN, with Löwdin's projections of the states", "program": "our DFT code", "known_error": "In our tests on 61 crystals, our DFT code and VASP agreed within 0.05 eV on a centre and 1 point on a share nine times in ten, but another choice of orbitals often changes a share by 10 to 60% of itself, and typically moves a centre by 0.1 eV, or by 0.3 for an early metal's d and 0.7 for a metal's p."}, "notes": ["Our DFT code projects the states on free atoms' orbitals, made orthogonal by Löwdin's method, and our own script averages over energy, so counts and shares are approximate.", "A shell's centre is the mean energy of the middle 80% of its filled states, over all its element's atoms, and its marks are the means around their 10% and 90% points. Its count includes its share of the bonds, so a formally empty shell has one too.", "Energies are from the Fermi level, and states are counted down to −12 eV, or −17 for Ti 3d and Ta 5d. A shell may have gaps between its marks, so its centre is a mean and needn't be a level. Weight in a distant band can pull a mark far out, and the centre too.", "Densities of states are of both spins, and are converged to about 5%, except beside narrow peaks and in dips. Those at the Fermi level are averaged over about 0.1 eV, so beside a steep edge they take in its tail.", "The rest of the states lies in shells that aren't named, such as most elements' outer s, or in no orbital, as between the atoms. Most metals' empty p shells aren't projected on, so their neighbours' counts and shares take in part of that weight.", "These states are calculated without spin–orbit coupling, which would split Ta 5d.", "The remaining notes are on the crystal's structure and ground state.", "r²SCAN puts the magnetic metals Cr, Fe and Co too low in energy beside many of their compounds, so one that has been made can seem unstable, most of all where that element is among its competing phases.", "r²SCAN can give a metal moments that are too large, or that the real one lacks, and can choose the wrong order."], "structure": {"cell": {"a": 6.155}, "sites": [["Ti", "4a", 0, 0, 0], ["Ta", "4b", 0.5, 0.5, 0.5], ["Fe", "4c", 0.25, 0.25, 0.25], ["Ru", "4d", 0.75, 0.75, 0.75]], "relaxed_in": "r²SCAN", "starting_structure": "a calculated one from the Alexandria database"}, "values": {"filled_shells": {"Ti 3d": {"electrons_per_atom": 2.8, "centre_eV": -2.48, "lower_mark_eV": -4.7, "upper_mark_eV": -0.7}, "Ta 5d": {"electrons_per_atom": 4.0, "centre_eV": -3.05, "lower_mark_eV": -4.8, "upper_mark_eV": -1.0}, "Fe 3d": {"electrons_per_atom": 6.9, "centre_eV": -2.08, "lower_mark_eV": -4.0, "upper_mark_eV": -0.9}, "Ru 4d": {"electrons_per_atom": 7.3, "centre_eV": -3.41, "lower_mark_eV": -4.8, "upper_mark_eV": -1.6}}, "states_at_the_fermi_level_per_eV_per_atom": 0.44, "mean_states_per_eV_per_atom_in_ranges_from_the_fermi_level": {"−1.5 to 0 eV": 0.83, "−0.3 to 0 eV": 0.49, "0 to 0.3 eV": 0.55, "0 to 1.5 eV": 1.18}, "shares_at_the_fermi_level_percent": {"Ti 3d": 28, "Ta 5d": 22, "Fe 3d": 22, "Ru 4d": 10, "the rest": 17}, "states_at_the_fermi_level_per_eV_per_atom_of_its_element": {"Ti 3d": 0.5, "Ta 5d": 0.4, "Fe 3d": 0.39, "Ru 4d": 0.18}}, "ground_state": {"method": "r²SCAN", "program": "our DFT code", "energy_above_hull_meV_per_atom": 82, "magnetic_order": "antiferromagnetic"}, "notes_on_the_results": {"notes": ["Within 1.5 eV of the Fermi level the density of states, per eV and atom and averaged over about 0.1 eV, is highest (2.27) at +1.40 eV. Within 1.5 eV of the Fermi level it is lowest (0.39) at −0.60 eV."]}, "run_times": {"this_property": ["Our DFT code, r²SCAN single point with density of states (8 atoms, 384 k-points, 2,475-point k-mesh for the density of states, spin-polarised): 40 s on 16 vCPUs (AMD EPYC)."]}}